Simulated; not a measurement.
{"formula": "Nb2MnRu", "space_group": "Fm-3m", "property": "optical response and colour of a metal", "method": {"name": "r²SCAN", "program": "dft", "known_error": "In our tests on 21 metals, its reflectance near 633 nm missed the measured one by 4 percentage points in the median, but by 19 to 28 in copper, TiN and AuAl₂, and in an earlier test by 38 in VN."}, "notes": ["The spectrum is that of independent particles, without local fields or spin–orbit coupling. The free electrons' damping isn't calculated, but taken as 0.1 eV. The transitions between bands are smeared by 0.1 eV, and their lifetimes, which would smooth peaks and dips, are left out.", "A reflectance is a flat surface's at normal incidence, and the colour is that of its mirror reflection in daylight. They and ε are means over polarisations. The film is free-standing and has that mean ε, and the sunlight is AM1.5G. The sphere is far smaller than the wavelength, and a value for a range is a mean over photon energy.", "These are the figures of the magnetic order that is given, and can change much with that order. The plasma energy and colour can be far off if the moments are false. Its magnetic order, with its orbitals, has less symmetry than the structure, and so adds to any difference between polarisations. Domains, or warmth, would average that part out.", "The lowest plasmon is taken as the first energy at which ε₁ rises through zero with an ε₂ under 2, or under 5 if that zero is sharp. The strongest peak of energy loss can lie far higher. Over 8 eV ε₁ often grazes zero, so the plasmon can be many eV wide, and another zero could have counted. Its energy hasn't been tested against measurement.", "The remaining notes are on the crystal's structure and ground state.", "r²SCAN can give a metal moments that are too large, or that the real one lacks, and can choose the wrong order."], "caution": "The crystal's structure or ground state is in some doubt; see the notes after the results.", "values": {"unscreened_plasma_energy_of_free_electrons_eV": 4.05, "lowest_plasmon_eV": 10.48, "interband_onset_eV": null, "reflectance_percent": {"450 nm": 62, "550 nm": 65, "633 nm": 66, "650 nm": 66}, "permittivity_at_633_nm": {"ε1": -4.7, "ε2": 40}, "interband_ε2": {"0.5 eV": 92, "0.75 eV": 68, "1 eV": 44, "1.25 eV": 45, "1.5 eV": 50, "2 eV": 39, "3 eV": 21, "5 eV": 18}, "plasmonic_quality_−ε1/ε2_at_633_nm": 0.12, "colour_CIELAB": {"L*": 84, "a*": 0, "b*": 2, "C*": 2}, "sunlight_absorbed_by_an_opaque_piece_percent": 34, "daylight_through_a_10_nm_film_percent": 11, "width_of_hyperbolic_range_eV": null, "absorption_of_a_small_sphere_in_water_um2_per_um3": {"400 to 700 nm": 9.4, "700 to 1350 nm": 2.8}, "mean_interband_ε2_from_800_to_2500_nm": 57}, "structure": {"cell": {"a": 6.246}, "sites": [["Nb", "8c", 0.25, 0.25, 0.25], ["Mn", "4a", 0, 0, 0], ["Ru", "4b", 0.5, 0.5, 0.5]], "relaxed_in": "r²SCAN", "starting_structure": "a calculated one from the Alexandria database"}, "ground_state": {"method": "r²SCAN", "program": "dft", "energy_above_hull_meV_per_atom": 121, "magnetic_order": "antiferromagnetic"}, "notes_on_the_results": {"notes": ["The free electrons' plasma energy is 4.05 eV (4.1 at 40° from b, 4.1 at 40° from a and 3.9 along c). The mean ε₁ first rises through zero at 0.95 eV, but with an ε₂ of 47 that is too damped to count as a plasmon. The lowest zero that is sharp, or has little loss, is the plasmon at 10.48 eV.", "The mean ε₂ of the transitions between bands is already over 1 at 0.3 eV, the lowest energy that is looked at, so no onset is given. A clear window, in which it stays under 1 just above the plasmon, is looked for only where the plasmon lies under 5 eV.", "The absorption of a small sphere of it in water has no strong, clear peak between 0.5 and 5 eV, but rises to 29 μm² per μm³ by 5 eV. The sphere's plasmon needs ε₁ near −3.5 and a small ε₂.", "From 1.66 eV to 1.75 eV, ε₁ is negative for one polarisation and positive for another, and that is the widest of several such stretches. But to count as hyperbolic it has to be larger in size than ε₂ in both, and no such range is 0.05 eV wide. Within that stretch it comes nearest at 1.70 eV, where ε is −2.9 + 51i at 33° from a and 4.0 + 55i along c.", "The order of its spins splits polarisations that the structure makes alike, so its contrast between polarisations and any hyperbolic range may owe something to that order, and aren't given as values.", "The remaining notes are on the crystal's structure and ground state.", "In its magnetic order, a distortion strains the crystal by up to 0.7%, which is averaged out in the structure that is given."]}, "run_times": {"this_property": ["r²SCAN single point with independent-particle optics (8 atoms, 1,728 k-points, 137 bands, k·p interpolation between the k-points, spin-polarised): 3.1 min on 16 vCPUs (Intel Xeon)."]}}